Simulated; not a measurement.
{"property": "capture of carriers at a defect's level", "host": "α-quartz SiO₂", "formula": "SiO2", "space_group": "P3_221", "defect": "an interstitial B", "symbol": "B_i", "level": "(+3/+2)", "series": ["Capture at the levels of B_i in α-quartz SiO₂", "Capture at the (+3/+2) level of B_i in α-quartz SiO₂, alone and with a neighbouring defect", "Capture at the (+3/+2) level of interstitials in α-quartz SiO₂", "Capture at the (+3/+2) level of interstitial B, in several hosts"], "method": "Every value is calculated by DFT, and not measured, in our plane-wave PAW DFT code. Each is under its method's name: the screened hybrid HSE06; DD-r²SCAN, which is r²SCAN with a share of 1/ε∞ = 0.417 of unscreened exact exchange; the middle-range hybrid HISS; or plain r²SCAN, whose gap is too narrow. The cell has 144 sites, on r²SCAN's lattice, with one mean-value k-point and smooth cutoffs centred on 510 eV (HSE06 and HISS) and 540 eV (DD-r²SCAN and r²SCAN). Each charge's start came from a search of many sites, shapes and spins in r²SCAN and HSE06. HSE06 relaxed those starts. To find two states that a downhill path joins, one charge's structure is then given the other charge and relaxed. Each method relaxed both states at those spins, and followed each along the line through the minima, with closed shells kept unpolarised. Lower electronic states were searched for at both minima's structures, and not at the other points. The points take a looser SCF tolerance than the default, which moved a test's energy by under 0.2 meV. Where the carrier leaves its orbital on the defect, the difference of the two curves is extended as a straight line. Levels have Kumagai and Oba's correction (Phys. Rev. B 89, 195205), and count from that method's own band edges. The ions beyond the cell are added, as a second vibration that a point charge displaces, to the relaxation energies, Huang–Rhys factors, light, barriers and cross-sections. Cross-sections follow Alkauskas, Yan and Van de Walle (Phys. Rev. B 90, 075202), on each method's anharmonic curves. All take HSE06's electron–phonon coupling with the bands within 26 meV of the edge, uncorrected for the cell's charge, and a point charge's Sommerfeld factor at HSE06's harmonic mean mass. That analysis is by our own code. There is no spin–orbit coupling, dispersion term, vibrational entropy or narrowing of the gap by vibrations.", "lab_check": {"result": "This kind missed most of the marks that were set before it was compared with measurements. Only its levels passed. The figures are HSE06's, mostly for Si, Ge and GaN, and no gate oxide or silicon nitride was checked.", "levels": "Passed in HSE06 and DD-r²SCAN, and missed in the other two. 55 of 57 were found, and missed by 0.13 eV on average (10% of the gap), and by up to 0.67. DD-r²SCAN's missed by 0.13, HISS's by 0.18 and r²SCAN's by 0.28. Differences within a host missed by 0.14 eV, which is 90% of their mean size, though those over 0.2 eV had the right sign in 93% of pairs. The only three in oxides (Ga₂O₃ and ZnO) were all about 0.4 eV too shallow (34 to 71% of their depth). HSE06's gaps of GaN and AlN are 8% too narrow, and the other hybrids' 5 to 16% too wide. Oxides' gaps may be further off.", "relaxation_energies": "Missed. 20 were too large by 0.17 eV on average (53% of the measured mean), as an offset and not a factor, and the other hybrids' were larger still. In GaN about 0.07 eV of that comes from how the measured ones are defined. Changes within a host were good to 28%, and those over 0.1 eV had the right sign in 96% of pairs. Ten phonon energies were 37% too low, largely as they leave out the ions beyond the cell.", "light": "Missed. All 16 energies were too low, by 0.45 eV on average (17%; DD-r²SCAN's missed by 12% and HISS's by 11%) and by up to 1.3 in ZnO, though changes over 0.2 eV within a host all had the right sign. Ten widths in GaN were within 11% on average, but their order was unreliable.", "cross_sections": "Missed badly. 30 of 44 got a value. The 16 that release under three times their relaxation energy were off by a median factor of 10, and by up to 10⁵. The other 14 were off by a median factor of about 6,000, and by up to 10¹⁰ or more, nearly all too low, as were all 7 at attractive centres.", "barriers": "Missed. The cross-sections' own had a value for only 11, which missed by 0.02 eV on average, or as much as their size. Of the 16 classical barriers on the curves, 8 were under 0.1 eV, and the rest were 0.12 to 2.3 eV. So a high barrier or a small cross-section here doesn't show that the real capture is slow."}, "known_error": "A random sample, of 69 levels of 25 defects, was repeated in HSE06 in a cell about twice as large, at one k-point. In gaps over 2 eV the levels moved by 0.3% of the gap on average, the relaxation energies by 1.5% of their mean and the barriers by 5% of theirs. In narrower gaps those were 1.3%, 7% and 27%, the last mostly in a few cases. Cross-sections typically moved under twofold, but at worst by over 10⁵ (in Ge). By the later, fuller set of those repeats, about one in nine distances between the minima, and one in seven Huang–Rhys factors, moved by 10% or more. Searching 26 crossings in all coordinates changed their barriers by about 20% of their mean, and lowered 5 by over 0.1 eV. In a small cell, VASP's HSE06 repeated 172 sums of the two relaxation energies to 0.3% of their mean in the wider gaps, and to 0.5% in the narrower. In one more it ended in another electronic state, and was 55% higher. A barrier that rests on an extended curve is rough. Searching 47 defects again, with three times the random moves, found a state that was over 0.1 eV lower at 5 of their 154 stable charges (3%), all in oxides.", "definitions": "Q is the mass-weighted distance along the straight line from the higher charge's minimum (x = 0) to the lower's (x = 1). A charge's relaxation energy is its energy at the other's structure above its own minimum. Its phonon energy is from the cell's curvature along Q about that minimum, and its Huang–Rhys factor counts the phonons in its relaxation. A barrier on the curves is the least classical energy at which the two states meet, with the carrier at its band's edge. Tunnelling or a crossing off the line can make a real activation energy far lower, and a repulsive centre's field adds to it. Marcus's is (released − λ)²/4λ, for the mean relaxation energy λ, where the two are within twofold. A capture is inverted if it releases more than the final charge's relaxation energy. Light's energies are vertical ones, between the level and that band's edge. They're given where they lie in the gap and both charges keep the carrier on the defect, and don't show that it glows. A width is at half height, for a Gaussian. It takes one vibration along the line for all those in the cell, and so is narrower than they would give wherever soft and stiff ones both take part. A cross-section is for direct capture by many phonons alone, into one final structure, and is the coefficient over √(3kT/m), with the density-of-states mass. It leaves out capture through excited or hydrogen-like states, other vibrations, Auger capture and light, so a real one can be far larger. The carrier is taken to be in its band, though many oxides trap holes by themselves. A host's atom between the sites, with an empty site beside it, has sometimes just swung aside by about 1 Å, with its bonds whole. A small v is a vacancy.", "notes_with_values_in_HSE06_unless_they_name_another_method": ["Some of these results are doubtful; see the notes after them."], "band_gap_eV": {"HSE06": 7.82, "DD-r²SCAN": 10.58, "HISS": 8.97, "r²SCAN": 6.61}, "level_above_valence_band_eV": {"HSE06": 3.5, "DD-r²SCAN": 5.14, "HISS": 4.25, "r²SCAN": 2.49}, "distance_between_the_minima_u½Å": {"HSE06": 5.11, "DD-r²SCAN": 5.16, "HISS": 5.16, "r²SCAN": 5.21}, "longest_move_of_an_atom_Å": {"HSE06": 0.82, "DD-r²SCAN": 0.8, "HISS": 0.81, "r²SCAN": 0.84}, "part_of_each_relaxation_energy_from_ions_beyond_the_cell_eV": 0.33, "states": [{"charge": 3, "net_spin_μB": 0, "structure_in_HSE06": "One B lies between the sites, with 4 O at 1.50 Å.", "relaxation_energy_eV": {"HSE06": 3.56, "DD-r²SCAN": 3.88, "HISS": 3.8, "r²SCAN": 3.38}, "phonon_energy_meV": {"HSE06": 65, "DD-r²SCAN": 66, "HISS": 66, "r²SCAN": 64}, "Huang_Rhys_factor": {"HSE06": 52.0, "DD-r²SCAN": 56.0, "HISS": 55.0, "r²SCAN": 50.0}}, {"charge": 2, "net_spin_μB": 1, "structure_in_HSE06": "One B lies between the sites, with 4 O at 1.35 to 1.61 Å. Of the host's other atoms, these have drawn apart: Si–O from 1.62 to 2.70 Å.", "relaxation_is_a_rough_one_from_an_extended_curve_in": "HSE06, DD-r²SCAN, HISS and r²SCAN", "relaxation_energy_eV": {"HSE06": 3.23, "DD-r²SCAN": 3.75, "HISS": 3.68, "r²SCAN": 3.06}, "phonon_energy_meV": {"HSE06": 46, "DD-r²SCAN": 48, "HISS": 47, "r²SCAN": 45}, "Huang_Rhys_factor": {"HSE06": 66.0, "DD-r²SCAN": 74.0, "HISS": 74.0, "r²SCAN": 63.0}}], "electron_capture": {"reaction": "B_i(+3) + e⁻ → B_i(+2)", "centre": "attractive", "energy_released_eV": {"HSE06": 4.32, "DD-r²SCAN": 5.44, "HISS": 4.73, "r²SCAN": 4.11}, "barrier_rests_on_an_extended_curve_in": "HSE06, DD-r²SCAN, HISS and r²SCAN", "barrier_on_the_curves_eV": {"HSE06": "0.1 to 1.3, by where the extension begins", "DD-r²SCAN": "0.5 to 1.6, by where the extension begins", "HISS": "0.1 to 0.9, by where the extension begins", "r²SCAN": "0.1 to 1.2, by where the extension begins"}, "Marcus's_barrier_eV": {"HSE06": 0.06, "DD-r²SCAN": 0.17, "HISS": 0.06, "r²SCAN": 0.06}, "absorbed_light_that_frees_the_carrier_eV": {"DD-r²SCAN": 9.32, "HISS": 8.53}, "no_cross_section": "The curves give none."}, "hole_capture": {"reaction": "B_i(+2) + h⁺ → B_i(+3)", "centre": "repulsive", "energy_released_eV": {"HSE06": 3.5, "DD-r²SCAN": 5.14, "HISS": 4.25, "r²SCAN": 2.49}, "barrier_on_the_curves_eV": {"HSE06": 0.0, "HISS": 0.04}, "Marcus's_barrier_eV": {"HSE06": 0.0, "DD-r²SCAN": 0.11, "HISS": 0.02, "r²SCAN": 0.04}, "emitted_light_eV": {"DD-r²SCAN": 1.26, "HISS": 0.44}, "its_width_at_0_K_eV": {"DD-r²SCAN": 0.7}, "no_cross_section": "No usable electron–phonon coupling was obtained."}, "agreement_between_methods": {"the_level_lies": {"in the gap's lower half": "HSE06, DD-r²SCAN, HISS and r²SCAN"}, "the_electron's_capture_is": {"inverted": "HSE06, DD-r²SCAN, HISS and r²SCAN"}, "the_hole's_capture_is": {"not inverted": "HSE06 and r²SCAN", "inverted": "DD-r²SCAN and HISS"}, "range_of_λ_among_the_hybrids_as_percent_of_its_mean": 12}, "atoms_in_HSE06": {"orbital_that_takes_the_carrier": "By Löwdin's projections at x = 0.43 and one k-point, which can make like atoms differ, it has 57% on Si2 (mostly p), 8% on O6 (mostly p), 7% on O3 (mostly s) and 7% on O5 (mostly p), and 2% on the half of the atoms that is furthest from the defect.", "bonds_and_near_distances_that_change_most_Å_from_+3_to_+2": ["Si2–O1 1.729 → 2.699", "O1–B1 1.495 → 1.346", "Si3–O1 1.772 → 1.639", "Si2–O3 1.732 → 1.852", "O4–B1 1.503 → 1.614", "O2–B1 1.500 → 1.605"], "columns": "atom | place at x = 0, in Å from the defect's middle | move to x = 1, in Å | moments at x = 0 and 1, in μB | Bader charges likewise", "nearest_atoms": ["B1 | 0.00 0.00 0.00 | -0.14 0.02 -0.06 | 0.00 0.01 | 2.42 2.42", "O1 | -1.02 0.64 -0.88 | 0.14 0.01 -0.10 | 0.00 0.00 | -1.67 -1.65", "O2 | 1.03 0.88 0.65 | -0.01 -0.02 0.03 | 0.00 0.00 | -1.67 -1.66", "O3 | -1.03 -0.63 0.89 | -0.05 0.01 0.00 | 0.00 0.07 | -1.67 -1.69", "O4 | 1.02 -0.89 -0.66 | 0.00 -0.06 0.02 | 0.00 0.00 | -1.66 -1.66", "Si1 | 2.36 0.00 -0.01 | -0.06 -0.01 -0.01 | 0.00 0.00 | 3.32 3.33", "Si2 | -2.37 -0.01 -0.01 | -0.50 -0.33 0.56 | 0.00 0.58 | 3.32 2.54", "Si3 | -0.96 2.10 -1.89 | 0.01 -0.07 0.03 | 0.00 0.00 | 3.34 3.36", "O5 | -3.17 -1.11 -0.75 | -0.09 0.11 -0.09 | 0.00 0.07 | -1.66 -1.67", "O6 | -3.19 1.10 0.71 | 0.01 0.13 -0.09 | 0.00 0.08 | -1.66 -1.66", "O7 | 0.89 3.73 -4.32 | 0.11 0.06 -0.12 | 0.00 0.00 | -1.67 -1.67"]}, "curves_in_HSE06": {"columns": "x | Q in u½Å | the cell's energy in eV above its own minimum, of B_i(+3) | of B_i(+2). Brackets mark a point that the curve leaves out, as one charge's electrons are changing their state there or before it, and a dash one that wasn't obtained.", "points": ["-0.35 | -1.79 | 2.658 | (4.618)", "-0.28 | -1.41 | 1.447 | (3.498)", "-0.19 | -1.00 | 0.632 | (2.756)", "-0.13 | -0.65 | 0.241 | (2.401)", "0.00 | 0.00 | 0.000 | (2.154)", "0.14 | 0.73 | 0.200 | (2.089)", "0.29 | 1.46 | 0.637 | 1.846", "0.43 | 2.19 | 1.148 | 1.429", "0.57 | 2.92 | 1.649 | 0.942", "0.71 | 3.65 | 2.133 | 0.476", "0.86 | 4.38 | 2.639 | 0.131", "1.00 | 5.11 | 3.231 | 0.000", "1.15 | 5.88 | 4.003 | 0.162", "1.29 | 6.59 | 4.868 | 0.601", "1.44 | 7.37 | 5.989 | 1.382", "1.61 | 8.24 | 7.411 | 2.560"]}, "host_crystal": {"primitive_cell_Å": ["4.9192 0.0000 0.0000", "-2.4596 4.2602 0.0000", "0.0000 0.0000 5.4160"], "supercell_matrix": [[-2, 1, 0], [-2, -3, 0], [2, 1, 2]], "nearest_image_Å": 13, "means_over_directions_in_r²SCAN": {"optical_permittivity": 2.4, "static_permittivity": 4.5, "mean_longitudinal_optical_phonon_meV": 124}, "masses_of_one_band_and_valley_in_HSE06": {"electron": {"density_of_states": 0.49, "harmonic_mean": 0.49}, "hole": {"density_of_states": 4.2, "harmonic_mean": 3.0}}}, "notes_on_the_results": {"notes_with_values_in_HSE06_unless_they_name_another_method": ["B_i(+2) is never the lowest charge (a negative U), by at least 0.86 eV: +3 and +1 are equal at 2.64 eV from the valence band's edge.", "In HSE06, DD-r²SCAN, HISS and r²SCAN the charge correction of B_i(+3) is large or fits poorly, so the level is less sure.", "In HSE06, DD-r²SCAN, HISS and r²SCAN the range of the electron's barrier includes an extension from a point at which two orbitals seem to mix, which tends to be too high.", "In HSE06, HISS and r²SCAN the carrier changes its orbital on the defect between the minima. The curves keep to one orbital, so barriers beyond that change are less sure.", "In HSE06, DD-r²SCAN, HISS and r²SCAN an atom moves by over 0.6 Å, so one straight vibration describes the change only roughly.", "In DD-r²SCAN the curves leave out one or more points at or between the minima, from where the energy or slope breaks from their trend, so barriers beyond that are less sure.", "A level that involves a strongly relaxed state can depend on the cell. "]}, "run_times": ["HSE06 relaxation and search for lower electronic states in our DFT code, 3 runs (145 atoms): 16 to 27 s each on one H100.", "HSE06 in our DFT code: both charges' relaxations, the points of both curves, and the searches for lower electronic states (145 atoms): 131 s on one H100.", "HSE06 relaxation of the perfect supercell, and band edges in the primitive cell, in our DFT code (144 atoms): 15 s on one H200.", "HSE06 electron–phonon couplings with the band edges in our DFT code (145 atoms): 126 s on one H100.", "DD-r²SCAN in our DFT code: both charges' relaxations, the points of both curves, and the searches for lower electronic states (145 atoms): 200 s on one H100.", "DD-r²SCAN relaxation of the perfect supercell, and band edges in the primitive cell, in our DFT code (144 atoms): 14 s on one H200.", "HISS in our DFT code: both charges' relaxations, the points of both curves, and the searches for lower electronic states (145 atoms): 179 s on one H100.", "HISS relaxation of the perfect supercell, and band edges in the primitive cell, in our DFT code (144 atoms): 24 s on one H200.", "r²SCAN in our DFT code: both charges' relaxations, the points of both curves, and the searches for lower electronic states (145 atoms): 1,065 s on 32 vCPUs (Intel Xeon).", "r²SCAN relaxation of the perfect supercell, and band edges in the primitive cell, in our DFT code (144 atoms): 10 s on 32 vCPUs (AMD EPYC)."]}